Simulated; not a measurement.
{"formula": "NaZn4As3", "space_group": "R-3m", "property": "electric field gradients and quadrupole couplings", "method": {"name": "r²SCAN", "program": "dft", "known_error": "In our tests on 74 crystals, 83 quadrupole couplings of various elements lay typically 10% from the measured ones, and within 25% four times in five, though small ones can be far off."}, "notes": ["The gradients are for atoms at rest. Vzz is the tensor's principal value of largest size. A coupling is the size of eQVzz/h, for the isotope's tabulated quadrupole moment Q (Stone, IAEA, INDC(NDS)-0833, 2021). A site's number counts its element's sites in the structure's order."], "caution": "The crystal's structure or ground state is in some doubt; see the notes after the results.", "values": {"sites": {"Na": {"Vzz_1e21_V_per_m2": -0.183, "asymmetry": 0.0, "isotope": "23Na", "quadrupole_coupling_size_MHz": 0.46, "highest_NQR_line_MHz": 0.23}, "Zn1": {"Vzz_1e21_V_per_m2": -4.12, "asymmetry": 0.0, "isotope": "67Zn", "quadrupole_coupling_size_MHz": 12.2, "highest_NQR_line_MHz": 3.65}, "Zn2": {"Vzz_1e21_V_per_m2": 9.51, "asymmetry": 0.0, "isotope": "67Zn", "quadrupole_coupling_size_MHz": 28.0, "highest_NQR_line_MHz": 8.41}, "As1": {"Vzz_1e21_V_per_m2": -4.88, "asymmetry": 0.0, "Vzz_axis": "along c", "isotope": "75As", "quadrupole_coupling_size_MHz": 36.7, "highest_NQR_line_MHz": 18.4}, "As2": {"Vzz_1e21_V_per_m2": 2.97, "asymmetry": 0.0, "Vzz_axis": "along c (towards a neighbouring Zn)", "isotope": "75As", "quadrupole_coupling_size_MHz": 22.3, "highest_NQR_line_MHz": 11.2}}}, "structure": {"cell": {"a": 4.134, "c": 32.785}, "sites": [["Na", "3a", 0, 0, 0], ["Zn", "6c", 0, 0, 0.1992], ["Zn", "6c", 0, 0, 0.4084], ["As", "3b", 0, 0, 0.5], ["As", "6c", 0, 0, 0.2737]], "relaxed_in": "r²SCAN", "starting_structure": "a measured one from the Crystallography Open Database"}, "ground_state": {"method": "r²SCAN", "program": "dft", "energy_above_hull_meV_per_atom": 0, "magnetic_order": "none"}, "notes_on_the_results": {"notes": ["By Löwdin's projections, As1's p orbital along the axis of Vzz holds 1.65 electrons, and the two across it 1.56 each on average; As2's p orbital along the axis of Vzz holds 1.54 electrons, and the two across it 1.57 each on average. These counts move charge from anions to cations, so they compare only between sites with like neighbours, and to about 0.03 electron. In our tests an imbalance of under 0.2 electron followed the gradient poorly.", "The remaining notes are on the crystal's structure and ground state.", "In r²SCAN, a gap as narrow as this crystal's is often half the real one, or less."]}, "run_times": {"this_property": ["r²SCAN single point with electric field gradients (8 atoms, 338 k-points): 11 s on 4 vCPUs (AMD EPYC).", "r²SCAN single point (8 atoms, 338 k-points): 18 s on 4 vCPUs (AMD EPYC).", "Together these used 1.9 vCPU-minutes."]}}